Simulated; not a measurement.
{"formula": "CaAu4Ga4", "space_group": "P4_2/nmc", "property": "Mössbauer parameters", "of": {"nucleus": "197Au"}, "method": {"name": "r²SCAN", "program": "dft", "known_error": "Those of linear gold(I) were 11 to 38% too small, and those of square-planar gold(III) up to 1.9 mm/s off, most of all where the measured one is near zero."}, "notes": ["Spin–orbit coupling is left out, which can move the gradients at and beside Au. In our tests it moved some heavy elements' by next to nothing, and Bi's in Bi₂Se₃ by over half.", "The line was fitted to shifts from −1.47 to +2.45 mm/s, so one outside that range may be further off."], "values": {"sites": {"Au": {"isomer_shift_mm_per_s": null, "quadrupole_splitting_mm_per_s": -1.38, "Vzz_1e21_V_per_m2": -12.9, "asymmetry": 0.17, "Vzz_axis": "at 38° to its shortest bond (to Ga)"}}}, "structure": {"origin_choice": 2, "cell": {"a": 6.377, "c": 8.689}, "sites": [["Ca", "2a", 0.75, 0.25, 0.75], ["Au", "8g", 0.25, 0.0288, 0.5577], ["Ga", "8g", 0.25, 0.0222, 0.8559]], "relaxed_in": "r²SCAN", "starting_structure": "a calculated one from the Alexandria database"}, "ground_state": {"method": "r²SCAN", "program": "dft", "energy_above_hull_meV_per_atom": 61, "magnetic_order": "none"}, "notes_on_the_results": {"notes": ["The parameters are for atoms at rest. Velocities are for the γ ray of 77.3 keV. The splitting has the sign of eQVzz, for the ground level's tabulated quadrupole moment Q of +547 mb (Stone, IAEA, INDC(NDS)-0833, 2021).", "At Au the isomer shift comes out as +3.83 mm/s.", "At Au, a coarser mesh of k-points changes the quadrupole splitting by 0.07 mm/s.", "By Löwdin's projections in the DFT code, Au's d orbitals hold 9.60 electrons, and dxy + dx²−y² − (dxz + dyz)/2 − dz² is +0.08, with z along the axis of Vzz. These counts move charge from anions to cations, so they compare only between sites with like neighbours, and to about 0.03 electron. A positive imbalance makes Vzz more positive, but uneven p orbitals, which aren't counted, often outweigh it.", "The isomer shift is against a source in Pt, from the density at the nucleus by a straight line that is fitted to the measured shifts of 12 sites. It misses those by nearly a fifth of their range, so the shift isn't given as a value."]}, "run_times": {"this_property": ["r²SCAN single point with electric field gradients (18 atoms, 490 k-points): 37 s on 4 vCPUs (Intel Xeon).", "r²SCAN single point with electric field gradients on a coarser k-mesh as a check (18 atoms, 256 k-points): 56 s on 4 vCPUs (Intel Xeon).", "r²SCAN single point (18 atoms, 256 k-points): 25 s on 16 vCPUs (Intel Xeon).", "Together these used 13 vCPU-minutes."]}}